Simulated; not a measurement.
{"formula": "ZrW2O8", "space_group": "P2_13", "property": "the elastic constants, and the bulk, shear and Young's moduli, in a hybrid", "method": {"name": "small strains in a hybrid, starting from the crystal as relaxed in r²SCANh", "program": "dft", "run_in": "r²SCANh", "as_run": ["The DFT code strained the relaxed crystal in r²SCANh. Its stresses are corrected for a coarse k-mesh by runs of r²SCAN."], "in_general": "The crystal is strained slightly along each independent direction, in the hybrid that relaxed it and its own magnetic order. Each cell's atoms are relaxed on a coarse k-mesh, and r²SCAN's change of stress on a fine one corrects for that, except in a magnetic or correlated insulator, or where a strain nearly closes r²SCAN's gap. The moduli are Hill's means at 0 K. The DFT code relaxes the crystal and each strained cell's atoms, and gives the stresses. Our own scripts combine them and fit the constants."}, "notes": ["The DFT code strained the relaxed crystal in r²SCANh. Its stresses are corrected for a coarse k-mesh by runs of r²SCAN."], "values": {"bulk_modulus_in_GPa": 102, "shear_modulus_in_GPa": 33, "Young's_modulus_in_GPa": 91}, "structure": {"cell": {"a": 9.19}, "sites": [["Zr", "4a", 0.2515, 0.2515, 0.2515], ["W", "4a", 0.5916, 0.5916, 0.5916], ["W", "4a", 0.8498, 0.8498, 0.8498], ["O", "4a", 0.4845, 0.4845, 0.4845], ["O", "4a", 0.7412, 0.7412, 0.7412], ["O", "12b", 0.0359, 0.8065, 0.8167], ["O", "12b", 0.044, 0.3036, 0.1881]], "relaxed_in": "r²SCANh", "starting_structure": "a measured one from the Crystallography Open Database"}, "notes_on_the_results": {"notes": ["Elastic constants in GPa (atoms relaxed under strains of about 1%): C₁₁ = 159, C₁₂ = 73.6, C₄₄ = 28.4.", "A polycrystal, by Hill's mean: bulk modulus 102 GPa, shear modulus 33.5 GPa, Young's modulus 90.5 GPa, Poisson's ratio 0.35.", "Held at the hybrid's lattice and not its own, and with its atoms relaxed, r²SCAN gives a bulk modulus of 102 GPa and a shear modulus of 31.7 GPa."]}, "run_times": {"this_calculation": ["r²SCAN relaxation in a fixed cell for the elastic constants, 3 runs (44 atoms, 32 k-points): from 34 s (5 steps) to 88 s (7 steps) on 16 vCPUs (AMD EPYC), summing to 3.2 min.", "r²SCANh relaxation in a fixed cell for the elastic constants, 2 runs (44 atoms, 4 k-points, 5 steps): 24 to 41 s each on 16 vCPUs (AMD EPYC).", "r²SCAN single point for the elastic constants, 2 runs (44 atoms, 4 k-points): 14 s each on 4 vCPUs (AMD EPYC).", "r²SCAN single point for the elastic constants, 2 runs (44 atoms, 32 k-points): 20 to 26 s each on 16 vCPUs (AMD EPYC).", "Together these used 82 vCPU-minutes."]}}